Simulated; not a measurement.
{"formula": "YbHfRh2", "space_group": "P4/mmm", "property": "electric field gradients and quadrupole couplings", "method": {"name": "r²SCAN", "program": "dft", "known_error": "In our tests on 74 crystals, none a known magnet or with a U, 83 quadrupole couplings lay typically 10% from the measured ones, but small ones can be far off, and in four salts with nearly degenerate d orbitals Fe's Mössbauer splittings were mostly 1.6 to 3 times too large."}, "notes": ["The gradients are for atoms at rest. Vzz is the tensor's principal value of largest size. A coupling is the size of eQVzz/h, for the isotope's tabulated quadrupole moment Q (Stone, IAEA, INDC(NDS)-0833, 2021).", "Spin–orbit coupling is left out, which can move the gradients at and beside Yb and Hf. In our tests it moved some heavy elements' by next to nothing, and Bi's in Bi₂Se₃ by over half.", "The gradients are those of the magnetic state, whose order, uneven filling of the orbitals or slight distortion can give a site a gradient or an asymmetry that the structure's symmetry forbids. Where it makes a site's atoms differ, the largest is given. An NQR line leaves out the hyperfine field of that order, which would split it.", "The remaining notes are on the crystal's structure and ground state.", "r²SCAN binds trivalent Yb too weakly, by about 0.6 eV for each Yb atom beyond its usual error, and divalent YbCl₂ by 0.4, in our tests against measurement. It also puts Yb's filled 4f levels too high, which narrows the gap of a compound of divalent Yb or closes it."], "caution": "Some of these results are doubtful; see the notes after them.", "values": {"sites": {"Yb": {"Vzz_1e21_V_per_m2": null}, "Hf": {"Vzz_1e21_V_per_m2": 0.43, "asymmetry": 0.0, "Vzz_axis": "along c", "isotope": "177Hf", "quadrupole_coupling_size_MHz": 34.8, "highest_NQR_line_MHz": 7.45}, "Rh": {"Vzz_1e21_V_per_m2": 0.36, "asymmetry": 0.0}}}, "structure": {"cell": {"a": 3.246, "c": 6.939}, "sites": [["Yb", "1a", 0, 0, 0], ["Hf", "1b", 0, 0, 0.5], ["Rh", "2h", 0.5, 0.5, 0.2795]], "relaxed_in": "r²SCAN", "starting_structure": "a guess, made by putting other elements into another crystal's structure, and relaxing or resizing it with learned potentials"}, "ground_state": {"method": "r²SCAN", "program": "dft", "energy_above_hull_meV_per_atom": 0, "magnetic_order": "ferromagnetic", "kind_of_order_is_decided_in_this_method": false}, "notes_on_the_results": {"notes": ["In 10²¹ V/m², Vzz comes out as −10.6 (asymmetry 0.00) at Yb. That isn't given as a value, since the f shell may be partly filled, and this calculation can't be relied on for which of its orbitals are filled.", "At Hf, a coarser mesh of k-points changes the gradient by 14%.", "At Rh, a coarser mesh of k-points may change the gradient by up to a quarter, or by 0.04 × 10²¹ V/m² where it is small.", "The remaining notes are on the crystal's structure and ground state.", "The magnetic order is undecided, since the lowest states are too close to rank with confidence. DFT often gives a metal weak moments that the real one lacks, so this one's may not be real.", "Spin–orbit coupling takes the ground state's density of states at the Fermi level from 1.29 to 1.67 per eV per atom. So large a change may come from a sharp peak, and is then unreliable.", "Spin–orbit coupling takes the ground state's largest spin moment from 0.35 to 0.22 μB."]}, "run_times": {"this_property": ["r²SCAN single point with electric field gradients, 2 runs (4 atoms, spin-polarised): 5.2 min (13,750 k-points) and 7.0 min (5,184 k-points) on 16 vCPUs (Intel Xeon)."]}}